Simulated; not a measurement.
{"formula": "Y3Zn4Si4", "space_group": "Immm", "property": "orbital make-up of the electronic states", "method": {"name": "r²SCAN, with Löwdin's projections of the states", "program": "our DFT code", "known_error": "In our tests on 61 crystals, our DFT code and VASP agreed within 0.05 eV on a centre and 1 point on a share nine times in ten, but another choice of orbitals often changes a share by 10 to 60% of itself, and typically moves a centre by 0.1 eV, or by 0.3 for an early metal's d and 0.7 for a metal's p."}, "notes": ["Our DFT code projects the states on free atoms' orbitals, made orthogonal by Löwdin's method, and our own script averages over energy, so counts and shares are approximate.", "A shell's centre is the mean energy of the middle 80% of its filled states, over all its element's atoms, and its marks are the means around their 10% and 90% points. Its count includes its share of the bonds, so a formally empty shell has one too.", "In our tests against measurement (in arXiv:1505.05245 and arXiv:2007.11150), r²SCAN put the d states of Zn and Cd 1.6 to 3.2 eV too high.", "Energies are from the Fermi level, and states are counted down to −17 eV. A shell may have gaps between its marks, so its centre is a mean and needn't be a level. Weight in a distant band can pull a mark far out, and the centre too.", "Densities of states are of both spins, and are converged to about 5%, except beside narrow peaks and in dips. Those at the Fermi level are averaged over about 0.1 eV, so beside a steep edge they take in its tail.", "The rest of the states lies in shells that aren't named, such as most elements' outer s, or in no orbital, as between the atoms. Most metals' empty p shells aren't projected on, so their neighbours' counts and shares take in part of that weight.", "The d shell of Y is wide enough to take in part of the neighbours' states, so its weight in the filled states and at the Fermi level can be too high."], "structure": {"cell": {"a": 4.044, "b": 4.077, "c": 24.423}, "sites": [["Y", "2a", 0, 0, 0], ["Y", "4j", 0.5, 0, 0.3567], ["Zn", "4i", 0, 0, 0.2503], ["Zn", "4j", 0.5, 0, 0.0943], ["Si", "4i", 0, 0, 0.4524], ["Si", "4j", 0.5, 0, 0.1898]], "relaxed_in": "r²SCAN", "starting_structure": "a calculated one from the Open Quantum Materials Database"}, "values": {"filled_shells": {"Y 4d": {"electrons_per_atom": 2.4, "centre_eV": -2.56, "lower_mark_eV": -7.8, "upper_mark_eV": -0.4}, "Zn 3d": {"electrons_per_atom": 9.9, "centre_eV": -8.14, "lower_mark_eV": -8.6, "upper_mark_eV": -7.7}, "Si 3p": {"electrons_per_atom": 3.6, "centre_eV": -3.5, "lower_mark_eV": -7.2, "upper_mark_eV": -1.4}}, "states_at_the_fermi_level_per_eV_per_atom": 0.26, "mean_states_per_eV_per_atom_in_ranges_from_the_fermi_level": {"−1.5 to 0 eV": 0.32, "−0.3 to 0 eV": 0.32, "0 to 0.3 eV": 0.2, "0 to 1.5 eV": 0.31}, "shares_at_the_fermi_level_percent": {"Y 4d": 59, "Si 3p": 23, "Zn 3d": 2, "the rest": 16}, "states_at_the_fermi_level_per_eV_per_atom_of_its_element": {"Y 4d": 0.55, "Zn 3d": 0.013, "Si 3p": 0.17}}, "ground_state": {"method": "r²SCAN", "program": "our DFT code", "energy_above_hull_meV_per_atom": 7, "magnetic_order": "none"}, "notes_on_the_results": {"notes": ["Within 1.5 eV of the Fermi level the density of states, per eV and atom and averaged over about 0.1 eV, is highest (0.56) at +1.15 eV. Within 1.5 eV of the Fermi level it is lowest (0.11) at +0.60 eV."]}, "run_times": {"this_property": ["Our DFT code, r²SCAN single point with density of states (11 atoms, 9×9×9 k-mesh, 17×17×17 k-mesh for the density of states): 53 s on 16 vCPUs (AMD EPYC)."]}}